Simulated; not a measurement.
{"formula": "Li4HfVO6", "space_group": "C2", "property": "band gap", "method": {"name": "HSE06, without phonons or spin–orbit coupling, but for the values that name the coupling", "program": "dft", "known_error": "In our tests on seven magnetic oxides of Ti or V, HSE06's gap was 0.9 to 2.2 eV wider than the measured one."}, "notes": ["Whether the gap is direct is judged in the zone of the magnetic cell, which is twice as large as the crystal's primitive cell and folds its bands.", "Excitations within a partly filled d shell can absorb light far below this gap.", "That is with the moments along c, and is only an estimate, since a magnet's band edges may be other states in the two methods.", "The remaining notes are on the crystal's structure and ground state.", "r²SCAN+U can choose the wrong magnetic order, or give one to a crystal that really has none.", "A U can give moments to a compound with one d electron that really has none, as it does the metal SrVO₃, and VO₂, whose ions really pair."], "caution": "The crystal's structure or ground state is in some doubt; see the notes after the results.", "values": {"band_gap_eV": 3.07, "gap_type": "indirect", "least_direct_gap_eV": 3.12, "band_gap_with_spin_orbit_eV": 3.07, "sizes_of_the_largest_moments_within_atomic_spheres_μB": {"V": 0.78}}, "structure": {"cell": {"a": 5.14, "b": 9.017, "c": 5.086, "beta": 108.63}, "sites": [["Li", "2a", 0, 0, 0], ["Li", "2a", 0, 0.3117, 0], ["Li", "2a", 0, 0.6778, 0], ["Li", "2b", 0, 0.1572, 0.5], ["Hf", "2b", 0, 0.4979, 0.5], ["V", "2b", 0, 0.8271, 0.5], ["O", "4c", 0.227, 0.6652, 0.7391], ["O", "4c", 0.2315, 0.8307, 0.2786], ["O", "4c", 0.2407, 0.9787, 0.733]], "relaxed_in": "r²SCAN+U (U = 1 eV on V)", "starting_structure": "a calculated one from the Open Quantum Materials Database"}, "ground_state": {"method": "r²SCAN+U", "program": "dft", "energy_above_hull_meV_per_atom": 46, "band_gap_eV": 1.42, "band_gap_with_spin_orbit_eV": 1.42, "magnetic_order": "antiferromagnetic", "kind_of_order_is_decided_in_this_method": false}, "notes_on_the_results": {"notes": ["Spin–orbit coupling doesn't change the gap in r²SCAN+U on this structure, and so is taken not to change HSE06's.", "The remaining notes are on the crystal's structure and ground state.", "The magnetic order is undecided, since the lowest states are too close to rank with confidence.", "The gap depends on the order: in r²SCAN+U and on the same k-points, another state, with a net moment of 1.0 μB per formula unit, has a gap that is 0.14 eV narrower."]}, "run_times": {"this_property": ["HSE06 single point with band energies (24 atoms, 32 k-points, bands at 2 k-points, spin-polarised): 1.7 min on 16 vCPUs (Intel Xeon)."]}}